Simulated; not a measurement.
{"series": "A molecule breaks one of a surface atom's bonds (the etchant: H₂O; the proton's relay: none; the surface: amorphous Si₂N₂O with 1.7 NH₂, 3.4 OH and 3.4 NH per nm²; the site: 1; the atom's end groups: (OH)₂; the atom's bonds to the solid: 2; the earlier steps: 1 × H₂O; the kind of bond: one to the solid)", "what_changes": "the bond", "about": "These values are gathered from the members' own records, and the series may have further members that aren't given here. A pair of members is compared in the methods that have both. The methods disagree on it if two put it in opposite orders, each by more than any stated margin, and it's otherwise too close to tell if one is within that margin. Signs are counted likewise. A percentage is null where the mean size is within the margin. Agreement between methods doesn't show that they're right.", "quantities": [{"quantity": "the barrier from the lowest earlier minimum on the surface to the saddle, in eV", "methods_and_checks": ["Plane-wave PAW DFT on slabs in VASP 6.6.1, with no zero-point terms. A learned potential proposed the structures, r²SCAN+rVV10 converged them, and any other method is a single point on those. Where 17 saddles from the same search were set against experiments, mostly for small molecules on silicon and metals, r²SCAN+rVV10's energy from the gas was off by 0.38 eV on average (70% of their mean size), and too low in 16. Against seven measured activation energies of eliminations from silanes, halodisilanes and germanes in the gas, r²SCAN+rVV10 with zero-point terms was off by 0.18 eV on average (8%), and missed our mark on the changes between like reactions (0.28 eV off, or about 100% of their mean size). On those molecules ωB97M-V (7%) and CCSD(T) (5%) met our marks. The highest step of one atom's removal didn't predict the measured activation energies of eight whole etches of Si and SiO₂, and missed our mark. Three of those, all by halogens or their atoms, had a stage for which no path to a stable product was found, and the other five were off by 0.8 eV on average (about 80%). These checks, and any counts of repeated searches, are from calculations in our DFT code, another code. The quickest 26 of 28 steps that were searched afresh in both codes had the same sort of outcome, though in one a search found only a part of the path. Their r²SCAN+rVV10 barriers and other energies differed by a mean 0.018 eV (under 2%), and by at most 0.05 eV but for two reaction energies (0.13 and 0.28 eV), whose searches probably found different products. The other 2 weren't compared. RPBE has no dispersion term, so can put a state that dispersion binds, as it does a large adsorbed molecule, far too high. The methods' agreement is therefore also counted without it."], "members": [{"member": "to *NH (a back bond)", "note": "Its own record lists a doubt.", "r²SCAN+rVV10": 2.1, "HSE06-D3(BJ)": 2.18, "rev-vdW-DF2": 2.02, "RPBE": 2.19}, {"member": "to *O (a back bond)", "note": "Its own record lists a doubt. A proton is held on the way by the surface's own N and O, so the surface helps this path as a base or a relay would. The proton goes by way of an OH on the reacting atom itself, while a neighbouring NH₂ holds that OH's own proton. ", "r²SCAN+rVV10": 1.67, "HSE06-D3(BJ)": 1.75, "rev-vdW-DF2": 1.61, "RPBE": 1.51}], "agreement": {"margin": 0.03, "all methods but RPBE": {"on_each_member's_sign": {"agree": 2, "disagree": 0}, "on_each_pair's_order": {"agree": 1, "disagree": 0}}, "all methods": {"on_each_member's_sign": {"agree": 2, "disagree": 0}, "on_each_pair's_order": {"agree": 1, "disagree": 0}}, "HSE06-D3(BJ) against r²SCAN+rVV10": {"on_each_member's_sign": {"agree": 2, "disagree": 0}, "on_each_pair's_order": {"agree": 1, "disagree": 0}, "mean_difference": 0.08, "mean_absolute_difference_as_percent_of_the_mean_size": 4.2, "mean_absolute_difference_in_changes_between_members_as_percent_of_their_mean_size": 0.0}, "rev-vdW-DF2 against r²SCAN+rVV10": {"on_each_member's_sign": {"agree": 2, "disagree": 0}, "on_each_pair's_order": {"agree": 1, "disagree": 0}, "mean_difference": -0.07, "mean_absolute_difference_as_percent_of_the_mean_size": 3.7, "mean_absolute_difference_in_changes_between_members_as_percent_of_their_mean_size": 4.7}, "RPBE against r²SCAN+rVV10": {"on_each_member's_sign": {"agree": 2, "disagree": 0}, "on_each_pair's_order": {"agree": 1, "disagree": 0}, "mean_difference": -0.035, "mean_absolute_difference_as_percent_of_the_mean_size": 6.6, "mean_absolute_difference_in_changes_between_members_as_percent_of_their_mean_size": 58.1}}}, {"quantity": "the largest rise on the whole way from the reactants to the products, any desorption included, in eV", "methods_and_checks": ["Plane-wave PAW DFT on slabs in VASP 6.6.1, with no zero-point terms. A learned potential proposed the structures, r²SCAN+rVV10 converged them, and any other method is a single point on those. Where 17 saddles from the same search were set against experiments, mostly for small molecules on silicon and metals, r²SCAN+rVV10's energy from the gas was off by 0.38 eV on average (70% of their mean size), and too low in 16. Against seven measured activation energies of eliminations from silanes, halodisilanes and germanes in the gas, r²SCAN+rVV10 with zero-point terms was off by 0.18 eV on average (8%), and missed our mark on the changes between like reactions (0.28 eV off, or about 100% of their mean size). On those molecules ωB97M-V (7%) and CCSD(T) (5%) met our marks. The highest step of one atom's removal didn't predict the measured activation energies of eight whole etches of Si and SiO₂, and missed our mark. Three of those, all by halogens or their atoms, had a stage for which no path to a stable product was found, and the other five were off by 0.8 eV on average (about 80%). These checks, and any counts of repeated searches, are from calculations in our DFT code, another code. The quickest 26 of 28 steps that were searched afresh in both codes had the same sort of outcome, though in one a search found only a part of the path. Their r²SCAN+rVV10 barriers and other energies differed by a mean 0.018 eV (under 2%), and by at most 0.05 eV but for two reaction energies (0.13 and 0.28 eV), whose searches probably found different products. The other 2 weren't compared. RPBE has no dispersion term, so can put a state that dispersion binds, as it does a large adsorbed molecule, far too high. The methods' agreement is therefore also counted without it."], "members": [{"member": "to *NH (a back bond)", "note": "Its own record lists a doubt.", "r²SCAN+rVV10": 2.1, "HSE06-D3(BJ)": 2.18, "rev-vdW-DF2": 2.02, "RPBE": 2.19}, {"member": "to *O (a back bond)", "note": "Its own record lists a doubt. A proton is held on the way by the surface's own N and O, so the surface helps this path as a base or a relay would. The proton goes by way of an OH on the reacting atom itself, while a neighbouring NH₂ holds that OH's own proton. ", "r²SCAN+rVV10": 1.67, "HSE06-D3(BJ)": 1.75, "rev-vdW-DF2": 1.61, "RPBE": 1.51}], "agreement": {"margin": 0.03, "all methods but RPBE": {"on_each_member's_sign": {"agree": 2, "disagree": 0}, "on_each_pair's_order": {"agree": 1, "disagree": 0}}, "all methods": {"on_each_member's_sign": {"agree": 2, "disagree": 0}, "on_each_pair's_order": {"agree": 1, "disagree": 0}}, "HSE06-D3(BJ) against r²SCAN+rVV10": {"on_each_member's_sign": {"agree": 2, "disagree": 0}, "on_each_pair's_order": {"agree": 1, "disagree": 0}, "mean_difference": 0.08, "mean_absolute_difference_as_percent_of_the_mean_size": 4.2, "mean_absolute_difference_in_changes_between_members_as_percent_of_their_mean_size": 0.0}, "rev-vdW-DF2 against r²SCAN+rVV10": {"on_each_member's_sign": {"agree": 2, "disagree": 0}, "on_each_pair's_order": {"agree": 1, "disagree": 0}, "mean_difference": -0.07, "mean_absolute_difference_as_percent_of_the_mean_size": 3.7, "mean_absolute_difference_in_changes_between_members_as_percent_of_their_mean_size": 4.7}, "RPBE against r²SCAN+rVV10": {"on_each_member's_sign": {"agree": 2, "disagree": 0}, "on_each_pair's_order": {"agree": 1, "disagree": 0}, "mean_difference": -0.035, "mean_absolute_difference_as_percent_of_the_mean_size": 6.6, "mean_absolute_difference_in_changes_between_members_as_percent_of_their_mean_size": 58.1}}}, {"quantity": "the saddle's energy from the gas, in eV", "methods_and_checks": ["Plane-wave PAW DFT on slabs in VASP 6.6.1, with no zero-point terms. A learned potential proposed the structures, r²SCAN+rVV10 converged them, and any other method is a single point on those. Where 17 saddles from the same search were set against experiments, mostly for small molecules on silicon and metals, r²SCAN+rVV10's energy from the gas was off by 0.38 eV on average (70% of their mean size), and too low in 16. Against seven measured activation energies of eliminations from silanes, halodisilanes and germanes in the gas, r²SCAN+rVV10 with zero-point terms was off by 0.18 eV on average (8%), and missed our mark on the changes between like reactions (0.28 eV off, or about 100% of their mean size). On those molecules ωB97M-V (7%) and CCSD(T) (5%) met our marks. The highest step of one atom's removal didn't predict the measured activation energies of eight whole etches of Si and SiO₂, and missed our mark. Three of those, all by halogens or their atoms, had a stage for which no path to a stable product was found, and the other five were off by 0.8 eV on average (about 80%). These checks, and any counts of repeated searches, are from calculations in our DFT code, another code. The quickest 26 of 28 steps that were searched afresh in both codes had the same sort of outcome, though in one a search found only a part of the path. Their r²SCAN+rVV10 barriers and other energies differed by a mean 0.018 eV (under 2%), and by at most 0.05 eV but for two reaction energies (0.13 and 0.28 eV), whose searches probably found different products. The other 2 weren't compared. RPBE has no dispersion term, so can put a state that dispersion binds, as it does a large adsorbed molecule, far too high. The methods' agreement is therefore also counted without it."], "members": [{"member": "to *NH (a back bond)", "note": "Its own record lists a doubt.", "r²SCAN+rVV10": 1.34, "HSE06-D3(BJ)": 1.46, "rev-vdW-DF2": 1.29, "RPBE": 1.76}, {"member": "to *O (a back bond)", "note": "Its own record lists a doubt. A proton is held on the way by the surface's own N and O, so the surface helps this path as a base or a relay would. The proton goes by way of an OH on the reacting atom itself, while a neighbouring NH₂ holds that OH's own proton. ", "r²SCAN+rVV10": 0.91, "HSE06-D3(BJ)": 1.02, "rev-vdW-DF2": 0.88, "RPBE": 1.08}], "agreement": {"margin": 0.03, "all methods but RPBE": {"on_each_member's_sign": {"agree": 2, "disagree": 0}, "on_each_pair's_order": {"agree": 1, "disagree": 0}}, "all methods": {"on_each_member's_sign": {"agree": 2, "disagree": 0}, "on_each_pair's_order": {"agree": 1, "disagree": 0}}, "HSE06-D3(BJ) against r²SCAN+rVV10": {"on_each_member's_sign": {"agree": 2, "disagree": 0}, "on_each_pair's_order": {"agree": 1, "disagree": 0}, "mean_difference": 0.115, "mean_absolute_difference_as_percent_of_the_mean_size": 10.2, "mean_absolute_difference_in_changes_between_members_as_percent_of_their_mean_size": 2.3}, "rev-vdW-DF2 against r²SCAN+rVV10": {"on_each_member's_sign": {"agree": 2, "disagree": 0}, "on_each_pair's_order": {"agree": 1, "disagree": 0}, "mean_difference": -0.04, "mean_absolute_difference_as_percent_of_the_mean_size": 3.6, "mean_absolute_difference_in_changes_between_members_as_percent_of_their_mean_size": 4.7}, "RPBE against r²SCAN+rVV10": {"on_each_member's_sign": {"agree": 2, "disagree": 0}, "on_each_pair's_order": {"agree": 1, "disagree": 0}, "mean_difference": 0.295, "mean_absolute_difference_as_percent_of_the_mean_size": 26.2, "mean_absolute_difference_in_changes_between_members_as_percent_of_their_mean_size": 58.1}}}, {"quantity": "the adsorption energy, in eV", "methods_and_checks": ["Plane-wave PAW DFT on slabs in VASP 6.6.1, with no zero-point terms. A learned potential proposed the structures, r²SCAN+rVV10 converged them, and any other method is a single point on those. Where 17 saddles from the same search were set against experiments, mostly for small molecules on silicon and metals, r²SCAN+rVV10's energy from the gas was off by 0.38 eV on average (70% of their mean size), and too low in 16. Against seven measured activation energies of eliminations from silanes, halodisilanes and germanes in the gas, r²SCAN+rVV10 with zero-point terms was off by 0.18 eV on average (8%), and missed our mark on the changes between like reactions (0.28 eV off, or about 100% of their mean size). On those molecules ωB97M-V (7%) and CCSD(T) (5%) met our marks. The highest step of one atom's removal didn't predict the measured activation energies of eight whole etches of Si and SiO₂, and missed our mark. Three of those, all by halogens or their atoms, had a stage for which no path to a stable product was found, and the other five were off by 0.8 eV on average (about 80%). These checks, and any counts of repeated searches, are from calculations in our DFT code, another code. The quickest 26 of 28 steps that were searched afresh in both codes had the same sort of outcome, though in one a search found only a part of the path. Their r²SCAN+rVV10 barriers and other energies differed by a mean 0.018 eV (under 2%), and by at most 0.05 eV but for two reaction energies (0.13 and 0.28 eV), whose searches probably found different products. The other 2 weren't compared. RPBE has no dispersion term, so can put a state that dispersion binds, as it does a large adsorbed molecule, far too high. The methods' agreement is therefore also counted without it."], "members": [{"member": "to *NH (a back bond)", "note": "Its own record lists a doubt.", "r²SCAN+rVV10": -0.75, "HSE06-D3(BJ)": -0.73, "rev-vdW-DF2": -0.73, "RPBE": -0.43}, {"member": "to *O (a back bond)", "note": "Its own record lists a doubt.", "r²SCAN+rVV10": -0.75, "HSE06-D3(BJ)": -0.73, "rev-vdW-DF2": -0.73, "RPBE": -0.43}], "agreement": {"margin": 0.03, "all methods but RPBE": {"on_each_member's_sign": {"agree": 2, "disagree": 0}, "on_each_pair's_order": {"agree": 0, "disagree": 0, "too_close_to_tell": 1}}, "all methods": {"on_each_member's_sign": {"agree": 2, "disagree": 0}, "on_each_pair's_order": {"agree": 0, "disagree": 0, "too_close_to_tell": 1}}, "HSE06-D3(BJ) against r²SCAN+rVV10": {"on_each_member's_sign": {"agree": 2, "disagree": 0}, "on_each_pair's_order": {"agree": 0, "disagree": 0, "too_close_to_tell": 1}, "mean_difference": 0.02, "mean_absolute_difference_as_percent_of_the_mean_size": 2.7, "mean_absolute_difference_in_changes_between_members_as_percent_of_their_mean_size": null}, "rev-vdW-DF2 against r²SCAN+rVV10": {"on_each_member's_sign": {"agree": 2, "disagree": 0}, "on_each_pair's_order": {"agree": 0, "disagree": 0, "too_close_to_tell": 1}, "mean_difference": 0.02, "mean_absolute_difference_as_percent_of_the_mean_size": 2.7, "mean_absolute_difference_in_changes_between_members_as_percent_of_their_mean_size": null}, "RPBE against r²SCAN+rVV10": {"on_each_member's_sign": {"agree": 2, "disagree": 0}, "on_each_pair's_order": {"agree": 0, "disagree": 0, "too_close_to_tell": 1}, "mean_difference": 0.32, "mean_absolute_difference_as_percent_of_the_mean_size": 42.7, "mean_absolute_difference_in_changes_between_members_as_percent_of_their_mean_size": null}}}, {"quantity": "the reaction energy, in eV", "methods_and_checks": ["Plane-wave PAW DFT on slabs in VASP 6.6.1, with no zero-point terms. A learned potential proposed the structures, r²SCAN+rVV10 converged them, and any other method is a single point on those. Where 17 saddles from the same search were set against experiments, mostly for small molecules on silicon and metals, r²SCAN+rVV10's energy from the gas was off by 0.38 eV on average (70% of their mean size), and too low in 16. Against seven measured activation energies of eliminations from silanes, halodisilanes and germanes in the gas, r²SCAN+rVV10 with zero-point terms was off by 0.18 eV on average (8%), and missed our mark on the changes between like reactions (0.28 eV off, or about 100% of their mean size). On those molecules ωB97M-V (7%) and CCSD(T) (5%) met our marks. The highest step of one atom's removal didn't predict the measured activation energies of eight whole etches of Si and SiO₂, and missed our mark. Three of those, all by halogens or their atoms, had a stage for which no path to a stable product was found, and the other five were off by 0.8 eV on average (about 80%). These checks, and any counts of repeated searches, are from calculations in our DFT code, another code. The quickest 26 of 28 steps that were searched afresh in both codes had the same sort of outcome, though in one a search found only a part of the path. Their r²SCAN+rVV10 barriers and other energies differed by a mean 0.018 eV (under 2%), and by at most 0.05 eV but for two reaction energies (0.13 and 0.28 eV), whose searches probably found different products. The other 2 weren't compared. RPBE has no dispersion term, so can put a state that dispersion binds, as it does a large adsorbed molecule, far too high. The methods' agreement is therefore also counted without it."], "members": [{"member": "to *NH (a back bond)", "note": "Its own record lists a doubt. It's to the lowest product found. The path's own is +0.81 eV in r²SCAN+rVV10.", "r²SCAN+rVV10": 0.68, "HSE06-D3(BJ)": 0.82, "rev-vdW-DF2": 0.74, "RPBE": 1.24}, {"member": "to *O (a back bond)", "note": "Its own record lists a doubt. It's to the lowest product found. The path's own is +0.23 eV in r²SCAN+rVV10.", "r²SCAN+rVV10": -0.21, "HSE06-D3(BJ)": -0.16, "rev-vdW-DF2": -0.22, "RPBE": -0.25}], "agreement": {"margin": 0.03, "all methods but RPBE": {"on_each_member's_sign": {"agree": 2, "disagree": 0}, "on_each_pair's_order": {"agree": 1, "disagree": 0}}, "all methods": {"on_each_member's_sign": {"agree": 2, "disagree": 0}, "on_each_pair's_order": {"agree": 1, "disagree": 0}}, "HSE06-D3(BJ) against r²SCAN+rVV10": {"on_each_member's_sign": {"agree": 2, "disagree": 0}, "on_each_pair's_order": {"agree": 1, "disagree": 0}, "mean_difference": 0.095, "mean_absolute_difference_as_percent_of_the_mean_size": 21.3, "mean_absolute_difference_in_changes_between_members_as_percent_of_their_mean_size": 10.1}, "rev-vdW-DF2 against r²SCAN+rVV10": {"on_each_member's_sign": {"agree": 2, "disagree": 0}, "on_each_pair's_order": {"agree": 1, "disagree": 0}, "mean_difference": 0.025, "mean_absolute_difference_as_percent_of_the_mean_size": 7.9, "mean_absolute_difference_in_changes_between_members_as_percent_of_their_mean_size": 7.9}, "RPBE against r²SCAN+rVV10": {"on_each_member's_sign": {"agree": 2, "disagree": 0}, "on_each_pair's_order": {"agree": 1, "disagree": 0}, "mean_difference": 0.26, "mean_absolute_difference_as_percent_of_the_mean_size": 67.4, "mean_absolute_difference_in_changes_between_members_as_percent_of_their_mean_size": 67.4}}}]}